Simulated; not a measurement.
{"formula": "Sr3Sc2O6", "space_group": "I4/mmm", "property": "Seebeck coefficient against doping and temperature", "of": {"carriers": "holes"}, "method": {"name": "Boltzmann equation at a constant relaxation time, on HSE06's bands with spin–orbit coupling, as our own script fitted them to its levels and r²SCAN's", "program": "The DFT code and BoltzTraP2 26.3.1", "known_error": "In our only tests with gaps over 1 eV in r²SCAN, on three oxides and TiCoSb, whose gaps reach 2.2 eV, it fell short of all 14 measured coefficients, typically by a third. Our checks add no k-points between the lines that a note describes, so a value can occasionally be off by several times what they show, above all where many bands cross near an edge, as in a supercell."}, "notes": ["Each mass is that of one parabolic band with as many holes and the same conductivity or Seebeck coefficient.", "While one sign of carrier conducts, the coefficient depends on how the relaxation time changes with energy, and not on its length. The second set of values has scattering in proportion to the density of states, which in doped crystals missed measurements by more, nearly always falling short, and sometimes had the wrong sign.", "Doping only moves the Fermi level in the static crystal's bands, which is crude at 10²¹ per cm³. Phonon drag and polarons are left out, and whether the crystal can be so doped or so heated isn't calculated.", "The remaining notes are on the crystal's structure and ground state.", "The gap in r²SCAN is typically 20 to 30% too narrow, by our tests."], "caution": "Some of these results are doubtful; see the notes after them.", "structure": {"cell": {"a": 4.056, "c": 20.066}, "sites": [["Sr", "2a", 0, 0, 0], ["Sr", "4e", 0, 0, 0.1811], ["Sc", "4e", 0, 0, 0.3986], ["O", "4e", 0, 0, 0.3013], ["O", "8g", 0, 0.5, 0.0826]], "relaxed_in": "r²SCAN", "starting_structure": "a calculated one, made by putting other elements into a structure from the Materials Project or the Crystallography Open Database and relaxing it with the learned potential PET-OMat"}, "values": {"net_doping_per_cm3": [1e+18, 1e+19, 1e+20, 1e+21], "seebeck_coefficient_microvolt_per_K": {"300 K": [558, 359, 164, 50], "600 K": [634, 436, 242, 93], "900 K": [693, 495, 300, 136]}, "seebeck_coefficient_with_scattering_by_density_of_states_microvolt_per_K": {"300 K": [550, 352, 154, 1], "600 K": [600, 401, 202, 32], "900 K": [637, 438, 240, 65]}, "seebeck_coefficient_by_axis_microvolt_per_K": {"a": {"300 K": [558, 359, 164, 50], "600 K": [634, 436, 242, 93], "900 K": [693, 495, 300, 136]}, "c": {"300 K": [null, null, null, null], "600 K": [null, null, null, null], "900 K": [null, null, null, null]}}, "conductivity_over_relaxation_time_1e18_per_ohm_m_s": {"300 K": [0.022, 0.22, 2.2, 18], "600 K": [0.021, 0.21, 2.0, 17], "900 K": [0.019, 0.19, 1.9, 16]}, "conductivity_over_relaxation_time_by_axis_1e18_per_ohm_m_s": {"a": {"300 K": [0.034, 0.33, 3.3, 27], "600 K": [0.031, 0.31, 3.1, 25], "900 K": [0.028, 0.28, 2.8, 24]}, "c": {"300 K": [null, null, null, null], "600 K": [null, null, null, null], "900 K": [null, null, null, null]}}, "fermi_level_below_the_valence_band_top_eV": {"300 K": [-0.12, -0.05, 0.02, 0.2], "600 K": [-0.27, -0.15, -0.02, 0.19], "900 K": [-0.45, -0.27, -0.09, 0.16]}, "conductivity_mass_in_electron_masses": {"300 K": [1.3, 1.3, 1.3, 1.6], "600 K": [1.4, 1.4, 1.4, 1.7], "900 K": [1.5, 1.5, 1.5, 1.8]}, "seebeck_mass_in_electron_masses": {"300 K": [1.6, 1.6, 1.5, 1.7], "600 K": [1.5, 1.5, 1.5, 1.7], "900 K": [1.6, 1.6, 1.6, 1.8]}, "highest_power_factor_over_relaxation_time_1e10_W_per_m_K2_s": {"300 K": 5.9, "600 K": 15, "900 K": 30}, "doping_at_that_power_factor_per_cm3": {"300 K": 1e+20, "600 K": 6e+20, "900 K": 1e+21}, "seebeck_coefficient_at_that_power_factor_microvolt_per_K": {"300 K": 167, "600 K": 118, "900 K": 136}, "gap_of_these_bands_eV": 4.04}, "ground_state": {"method": "r²SCAN", "program": "dft", "energy_above_hull_meV_per_atom": 35, "magnetic_order": "none"}, "notes_on_the_results": {"notes": ["The bands are r²SCAN's, corrected by a fit to HSE06's own levels at 49 k-points. Near the edges the fit misses a point that is left out of it by about 1 meV, on average.", "The bands have a gap of 4.04 eV, against a gap of 3.03 eV in r²SCAN with spin–orbit coupling.", "Within 0.3 eV of their top, the valence bands have maxima at the zone-boundary point k = (0.5, 0.5, 0.5) (one valley) and at the zone-boundary point k = (0.5, 0.5, 0.5) (one valley, 0.17 eV lower). Here k is in the reciprocal axes of the conventional cell. Valleys with a barrier of under 15 meV between them count as one. Where two bands cross, the interpolation can make the crossing look like a valley.", "The sums count the calculated bands' states within 1.2 eV of the band edges, with BoltzTraP2's limit on the Fermi function's argument (fd._FD_XMAX) set to 60. For the second set, our script finds the mean squared velocity at each energy in bins of 0.005 meV, on up to eight randomly shifted k-meshes.", "BoltzTraP2 interpolated the bands from 154 k-points that symmetry leaves distinct, and misses further points near the edges by about 1 meV. The crystal's lattice planes lie up to 10.0 Å apart, so each k-point near a band edge was put on a line of 12 across the zone, at right angles to those planes. As a check, the sums were repeated with lines of half as many, and with a Fourier series that is smoother from one line to the next, each time with other random shifts. That changes the given tables of Seebeck coefficients and conductivities by 4% or less, with a coefficient's size taken as at least 86 μV/K and at most 500. Any that it changes by over 5%, or doesn't give, is null, as is an axis's coefficient wherever its conductivity is. So is any mass or power factor that rests on one, or itself changes by over 10%, or whose best doping isn't settled. The values along an axis are null wherever it conducts under 2% as well as the best, since the fit's errors of a few meV can exceed the bands' own dispersion along it.", "The values without an axis are for grains of all orientations side by side. It can conduct under 5% as well along c as it does at best, so the coefficient there is of little use.", "The highest power factor is sought among the dopings of 10¹⁷ to 10²¹ per cm³ that give the coefficient the carriers' own sign, and leave the Fermi level within 0.5 eV of the gap. At 900 K it is still rising at one of those limits."]}, "run_times": {"this_property": ["r²SCAN+SOC single point with band energies, 3 runs (11 atoms, 64 k-points): from 11 s (bands at 30 k-points) to 15 s (bands at 98 k-points) on 16 vCPUs, summing to 41 s.", "r²SCAN+SOC single point with band energies, 2 runs (11 atoms, 64 k-points): 13 s (bands at 6 k-points) and 15 s (bands at 7 k-points) on 4 vCPUs (AMD EPYC).", "Gaussian-process model of a hybrid's correction to the bands, 3 runs: 1 to 2 s each on 4 vCPUs (AMD EPYC), summing to 4 s.", "HSE06+SOC single point with band energies, 2 runs (11 atoms, 25 k-points, light settings): 72 s (bands at 19 k-points) and 94 s (bands at 24 k-points) on 16 vCPUs (AMD EPYC).", "BoltzTraP2, band interpolation and Boltzmann transport, 3 runs (11 atoms, 6 bands): from 6 s (86 irreducible k-points) to 8 s (154 irreducible k-points) on 4 vCPUs (AMD EPYC), summing to 20 s.", "BoltzTraP2, band interpolation and search for valleys (11 atoms, 6 bands, 62 irreducible k-points): 1 s on 4 vCPUs (AMD EPYC).", "Together these used 59 vCPU-minutes."]}}